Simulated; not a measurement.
{"formula": "MgCoGa", "space_group": "Imma", "property": "magnetic moments under pressure", "method": {"name": "r²SCAN, from cells of slightly less and more volume with the shape and atoms relaxed, at 0 K", "program": "dft", "known_error": "In our tests of r²SCAN on three strongly magnetic metals, the net moment's fall with pressure was within 12% of the measured one in two of them, but three times too small in YFe₂, and in 29 crystals whose d ln m/d ln V was 1 or more, another meta-GGA found no magnetic order in half, and typically differed by a factor of two in the rest."}, "notes": ["The remaining notes are on the crystal's structure and ground state.", "r²SCAN can give a metal moments that are too large, or that the real one lacks, and can choose the wrong order."], "values": {"log_moment_slope_with_log_volume": 1.4, "hydrostatic_bulk_modulus_GPa": 101}, "structure": {"cell": {"a": 4.958, "b": 5.108, "c": 6.933}, "sites": [["Mg", "4e", 0, 0.25, 0.6158], ["Co", "4c", 0.25, 0.25, 0.25], ["Ga", "4a", 0, 0, 0]], "relaxed_in": "r²SCAN", "starting_structure": "a calculated one from the Open Quantum Materials Database"}, "ground_state": {"method": "r²SCAN", "program": "dft", "energy_above_hull_meV_per_atom": 0, "magnetic_order": "ferromagnetic"}, "notes_on_the_results": {"notes": ["With 2% less and more volume (steps of 0.02 in ln V), and the shape and atoms relaxed, in the same magnetic order, the pressure changes by +2.12 and −1.90 GPa, which is a bulk modulus of 101 GPa. Each 1% of volume changes a by 0.31%, b by 0.37% and c by 0.33%.", "The integral of the spin density's size, which is 0.59 μB per atom, changes by −2.66% when squeezed and by +2.94% when stretched, so d ln m/d ln V is 1.40. The net moment changes by −0.034 and +0.041 μB per formula unit."]}, "run_times": {"this_property": ["r²SCAN relaxation in a fixed cell, 8 runs (6 atoms, 10×10×10 k-mesh, spin-polarised): from 9 s (1 step) to 39 s (2 steps) on 16 vCPUs, summing to 2.5 min."]}}